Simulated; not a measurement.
{"material": "amorphous Zn₄₅In₃₄Sn₂₁ oxide", "nominal_atomic_percent": {"In": 14.29, "O": 57.98, "Sn": 8.82, "Zn": 18.91}, "how_its_cells_were_made": "The learned potential PET-MAD-S 1.6 cooled 6 melts of about 99 atoms (starting temperature 3200 to 4000 K) at 71 to 240 K/ps, with its pressure corrected to DFT's, to 45% of their starting temperature, and then to 300 K in a few ps. VASP, in r²SCAN+rVV10 without spin, then relaxed each glass's atoms and volume at 0 K. Springs kept the hot anions from pairing. So fast a quench leaves more disorder than a real glass has, and the composition may really crystallise or unmix.", "cell": "Number 1 of 6. One cell's values scatter about the glass's.", "atoms_in_the_cell": {"In": 14, "O": 58, "Sn": 9, "Zn": 19}, "structure": {"method": "A learned potential's quench, last relaxed in r²SCAN+rVV10 by our DFT code.", "cubic_cell_side_angstrom": 10.8, "positions_angstrom": {"In": [[10.5, 9.41, 5.15], [7.39, 6.42, 9.12], [7.6, 7.11, 4.51], [1.4, 9.88, 0.11], [5.82, 10.27, 2.31], [1.98, 7.3, 8.46], [4.71, 8.63, 9.34], [9.79, 6.75, 6.73], [7.13, 9.77, 7.21], [3.54, 9.3, 5.77], [7.87, 1.88, 0.68], [7.46, 3.24, 6.66], [6.8, 7.24, 1.38], [10.1, 6.9, 10.64]], "O": [[2.01, 2.62, 7.27], [3.37, 7.13, 10.14], [3.25, 10.1, 9.82], [7.24, 8.66, 3.0], [4.86, 2.32, 8.23], [10.61, 0.26, 6.59], [3.97, 4.15, 0.14], [0.45, 2.36, 4.67], [9.53, 2.49, 1.83], [3.19, 7.44, 4.94], [4.26, 10.08, 3.75], [8.59, 8.44, 5.91], [8.76, 9.99, 8.56], [0.53, 8.14, 6.98], [3.68, 8.0, 7.53], [9.16, 5.01, 0.25], [5.47, 10.08, 6.15], [10.37, 4.76, 3.32], [9.63, 10.73, 3.71], [5.7, 3.01, 5.66], [4.7, 4.07, 3.25], [6.12, 2.35, 10.43], [8.57, 5.43, 5.67], [2.31, 8.65, 1.78], [1.35, 0.41, 1.68], [6.02, 10.36, 9.19], [6.32, 7.79, 8.04], [0.13, 7.53, 4.3], [7.91, 6.06, 2.71], [1.35, 5.4, 9.01], [8.34, 2.98, 4.67], [8.11, 7.81, 10.59], [0.46, 5.22, 6.18], [0.94, 6.03, 0.93], [4.5, 0.74, 1.21], [1.89, 2.85, 2.4], [2.62, 10.72, 7.05], [5.46, 8.73, 0.65], [9.4, 6.13, 8.68], [4.44, 4.94, 7.87], [2.22, 5.89, 3.19], [3.16, 4.63, 5.35], [10.27, 8.37, 1.53], [8.91, 2.18, 9.66], [9.81, 3.17, 7.31], [7.2, 4.33, 8.42], [0.36, 0.33, 9.25], [4.94, 6.53, 2.25], [5.78, 6.4, 5.22], [2.93, 1.93, 10.03], [1.61, 10.24, 4.63], [0.62, 8.32, 9.75], [7.01, 3.51, 1.92], [7.93, 1.09, 6.74], [6.57, 1.01, 3.67], [7.73, 10.65, 1.09], [3.42, 1.82, 5.15], [6.18, 5.6, 10.59]], "Sn": [[9.53, 1.14, 8.09], [10.05, 3.94, 5.16], [1.57, 1.11, 5.83], [5.37, 3.98, 9.45], [4.71, 0.94, 9.98], [3.95, 3.28, 6.68], [0.94, 7.38, 2.49], [8.81, 4.38, 2.11], [4.21, 5.93, 4.04]], "Zn": [[4.99, 6.63, 6.98], [5.13, 0.77, 4.99], [9.09, 4.08, 9.3], [0.11, 1.52, 2.79], [3.05, 3.21, 3.84], [6.31, 2.99, 3.72], [10.68, 9.44, 8.28], [8.91, 9.56, 2.32], [3.84, 7.69, 1.16], [2.79, 1.85, 1.1], [0.89, 4.08, 7.77], [2.16, 0.87, 8.66], [1.65, 6.32, 5.17], [2.6, 10.32, 2.9], [7.64, 9.7, 10.21], [2.57, 5.33, 10.5], [1.17, 4.52, 2.15], [8.3, 0.99, 4.62], [5.31, 4.58, 1.46]]}}, "density": {"method": "The volume that VASP's r²SCAN+rVV10 gave after the learned potential's quench.", "known_error": "It was 4% from the measured density (root mean square) in 45 oxide glasses and dense films.", "g_per_cm3": 6.39}, "thermal_conductivity": {"method": "Calculated by the harmonic theory of Allen and Feldman, in r²SCAN+rVV10 without spin, by our plane-wave PAW DFT code. That relaxed the cell's atoms again at its volume, to 0.003 eV/Å, and found its force constants by perturbation theory, at 500 eV and Γ. They were interpolated to 4×4×4 wavevectors, with the long-ranged forces of the Born charges. A mode's diffusivity sums its couplings to the others by the heat flux, and we gave that sum's delta function a Gaussian's standard deviation of 0.99 meV, which is four spacings of the lower half of the modes. The modes have Bose–Einstein statistics, and the structure is frozen at every temperature. Anharmonicity, the long free paths of sound waves, any electrons' heat and a film's interfaces are left out.", "known_error": "It usually reads low, and it failed its check on films. For about 55 bulk oxide glasses at room temperature, it gave a median 0.8 of the measured value, and 0.65 to 1.1 for eight in ten. About a quarter of those were measured as diffusivities, which we multiplied by our own heat capacities. For 19 oxide and nitride films the median was 0.8 too, but that range was 0.5 to 1.6, and it predicted the changes between one laboratory's films no better than assuming none. In–Zn and In–Ga–Zn oxides read 0.45 to 0.75, and no oxide of Hf or Zr could be checked. Other temperatures are nearly unchecked, and the cold values can be much lower still, as Si₃N₄'s was at 100 K.", "at_300_k_w_per_m_k": 0.816, "along_x_y_and_z_at_300_k_w_per_m_k": [0.795, 0.779, 0.875], "by_temperature_w_per_m_k": {"100 K": 0.468, "150 K": 0.609, "200 K": 0.706, "250 K": 0.771, "300 K": 0.816, "400 K": 0.87, "500 K": 0.899, "600 K": 0.916}}, "dielectric_response": {"method": "Perturbation theory in r²SCAN+rVV10 by our DFT code, on a shifted 2×2×2 mesh, with the ions' part from the harmonic modes at Γ. One soft mode can dominate that part in a cell.", "known_error": "These weren't themselves checked against measurements. In 356 oxide cells both constants were a median 2% above those of a method in VASP, whose static constant erred by about 25% against measured oxides. That one was 1.6 to 1.8 times too high for five of nine films with much La or Zr, and only 0.4 to 0.6 of the four highest measured constants, those of Nb₂O₅, SrTa₂O₆, LaLuO₃ and a bismuth borate.", "electronic_dielectric_constant": 4.38, "static_dielectric_constant": 14.9, "mean_born_charges_e": {"In": 3.28, "O": -2.11, "Sn": 3.96, "Zn": 2.14}}, "notes_on_the_results": {"remarks": ["1 of the 6 melts showed Bragg peaks at first, and ended amorphous only when cooled again, faster."]}, "run_times": ["r²SCAN+rVV10 relaxation, perturbation theory with a field and Allen–Feldman sums in our DFT code (100 atoms): 682 s on 16 vCPUs (AMD EPYC)."]}